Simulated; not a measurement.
{"formula": "Rb2AgF4", "space_group": "I4/mmm", "property": "relaxed structure and formation energy", "method": {"name": "r²SCAN", "program": "dft", "known_error": "On oxides and halides in our tests, it missed measured formation enthalpies by 0.07 eV per atom and volumes by 1% on average. Its competing phases and elements may have used any of our builds. Put on one zero, their energies agreed within 0.13 meV per atom in nine of ten, but about one magnetic run in fifty ended in another state."}, "notes": ["A learned potential took the relaxation's first steps, and DFT finished it. No distortion of lower symmetry was looked for, except any that an order of spins or orbitals brings, so the crystal may be unstable against one.", "The hull is built from a list of measured and predicted phases of these elements, in the same method. Most of those were relaxed by a learned potential and then loosely by DFT, which in a few left the potential's cell as it was.", "In our tests the cohesive energies of 22 transition metals missed by 0.4 eV per atom on average, and a compound carries its elements' errors in proportion.", "The states at the Fermi level are averaged over about 0.1 eV.", "A label such as F1 counts that element's sites, in the structure's order.", "The formation energy is relative to bcc Rb, fcc Ag and F₂ molecules.", "Without a U, r²SCAN can turn an insulating oxide or halide with moments into a metal.", "r²SCAN can give a metal moments that are too large, or that the real one lacks, and can choose the wrong order."], "caution": "Some of these results are doubtful; see the notes after them.", "structure": {"cell": {"a": 4.416, "c": 13.635}, "sites": [["Rb", "4e", 0, 0, 0.3589], ["Ag", "2a", 0, 0, 0], ["F", "4c", 0, 0.5, 0], ["F", "4e", 0, 0, 0.1576]], "relaxed_in": "r²SCAN", "before_relaxation": {"source": "a calculated one, made by putting other elements into a structure from the Materials Project or the Crystallography Open Database and relaxing it with the learned potential PET-OMat", "space_group": "I4/mmm", "cell": {"a": 4.468, "c": 13.936}, "sites": [["Rb", "4e", 0, 0, 0.3575], ["Ag", "2a", 0, 0, 0], ["F", "4c", 0, 0.5, 0], ["F", "4e", 0, 0, 0.1576]]}}, "values": {"formation_energy_eV_per_atom": -2.292, "energy_above_hull_meV_per_atom": 4, "cohesive_energy_eV_per_atom": 3.42, "band_gap_eV": 0.0, "states_at_fermi_level_per_eV_per_atom": 0.13, "unenhanced_sommerfeld_coefficient_mJ_per_K2_per_mol_of_atoms": 0.31, "density_g_per_cm3": 4.43, "volume_Å3_per_atom": 19.0, "magnetic_order": "ferromagnetic", "kind_of_order_is_decided_in_this_method": false, "net_moment_μB_per_formula_unit": 0.99, "dimensions_of_bonding": 3, "is_polar": false, "nearest_neighbours_Å": {"Ag–F": 2.15, "Rb–F": 2.74}, "neighbours": {"Rb": "9 F (1 at 2.74, 4 at 2.93 and 4 at 3.13 Å)", "Ag": "6 F (2 at 2.15 and 4 at 2.21 Å) [AgF₆ octahedron]", "F1": "2 Ag at 2.21 Å (180° apart) and 4 Rb at 2.93 Å", "F2": "1 Ag at 2.15 Å and 5 Rb (1 at 2.74 and 4 at 3.13 Å)"}, "shortest_distances_of_other_pairs_Å": {"Rb–Ag": 3.67, "Rb–Rb": 3.85}, "lowest_mixture_of_other_formulas": [{"formula": "RbAgF3", "space_group": "I4/mcm", "share_of_atoms": 0.714, "formation_energy_eV_per_atom": -2.067, "structure_is_from": "the Materials Project"}, {"formula": "RbF", "space_group": "Fm-3m", "share_of_atoms": 0.286, "formation_energy_eV_per_atom": -2.87, "structure_is_from": "the Materials Project"}], "energy_above_that_mixture_meV_per_atom": 4}, "notes_on_the_results": {"notes": ["Through its 6 F, Ag shares corners with 4 Ag (Ag–F–Ag 180°). That count leaves out Rb.", "Learned potentials relaxed some other structures of this formula and put them higher, and DFT didn't calculate them, so one may still be lower. The nearest is in space group P2_1/c, and is estimated to lie about 25 meV per atom higher.", "The relaxed crystal is itself among the listed phases, one built by analogy with a form of Rb₂CuF₄.", "The magnetic order is undecided, since the lowest states are too close to rank with confidence.", "The Ag ions lie on a symmetry axis and, by a rough count from the net moment, may have their d level partly filled, and no run started from a Jahn–Teller distortion that alternates from ion to ion. So r²SCAN could have missed a gap that needs such a distortion, or an order of the orbitals or charges.", "Its electrons could fill whole bands, but these overlap the next by at least 1.13 eV."]}, "run_times": {"relaxation_and_ground_state": ["The learned potential PET-MAD, first guess at the structure, which DFT may not use (7 atoms): 15 s on 4 vCPUs (AMD EPYC).", "r²SCAN single point, 11 runs: from 7 s (7 atoms, 147 k-points, light settings) to 38 s (7 atoms, 1,024 k-points, spin-polarised) on 4 vCPUs (Intel Xeon), summing to 3.5 min.", "r²SCAN single point, 4 runs (spin-polarised): from 5 s (14 atoms, 144 k-points, light settings) to 77 s (28 atoms, 256 k-points) on 16 vCPUs, summing to 1.8 min.", "r²SCAN relaxation, 3 runs (spin-polarised): from 11 s (7 atoms, 288 k-points, 8 steps) to 86 s (28 atoms, 256 k-points, 4 steps) on 16 vCPUs (Intel Xeon), summing to 2.1 min.", "r²SCAN single point with band energies, 2 runs (7 atoms, 1,024 k-points, spin-polarised): 10 s (bands at 7 k-points) and 18 s (bands at 172 k-points) on 16 vCPUs (Intel Xeon).", "Together these used 86 vCPU-minutes."]}}